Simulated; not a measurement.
{"formula": "Ti4AlC2Bi", "space_group": "P-6m2", "property": "orbital make-up of the electronic states", "method": {"name": "r²SCAN, with Löwdin's projections of the states", "program": "our DFT code", "known_error": "In our tests on 61 crystals, our DFT code and VASP agreed within 0.05 eV on a centre and 1 point on a share nine times in ten, but another choice of orbitals often changes a share by 10 to 60% of itself, and typically moves a centre by 0.1 eV, or by 0.3 for an early metal's d and 0.7 for a metal's p."}, "notes": ["Our DFT code projects the states on free atoms' orbitals, made orthogonal by Löwdin's method, and our own script averages over energy, so counts and shares are approximate.", "A shell's centre is the mean energy of the middle 80% of its filled states, over all its element's atoms, and its marks are the means around their 10% and 90% points. Its count includes its share of the bonds, so a formally empty shell has one too.", "Energies are from the Fermi level, and states are counted down to −17 eV. A shell may have gaps between its marks, so its centre is a mean and needn't be a level. Weight in a distant band can pull a mark far out, and the centre too.", "Densities of states are of both spins, and are converged to about 5%, except beside narrow peaks and in dips. Those at the Fermi level are averaged over about 0.1 eV, so beside a steep edge they take in its tail.", "The rest of the states lies in shells that aren't named, such as most elements' outer s, or in no orbital, as between the atoms. Most metals' empty p shells aren't projected on, so their neighbours' counts and shares take in part of that weight.", "These states are calculated without spin–orbit coupling, which would split Bi 6p."], "structure": {"cell": {"a": 3.173, "c": 13.655}, "sites": [["Ti", "2g", 0, 0, 0.3257], ["Ti", "2h", "1/3", "2/3", 0.1644], ["Al", "1a", 0, 0, 0], ["C", "2i", "2/3", "1/3", 0.2468], ["Bi", "1d", "1/3", "2/3", 0.5]], "relaxed_in": "r²SCAN", "starting_structure": "a calculated one from the Open Quantum Materials Database"}, "values": {"filled_shells": {"Ti 3d": {"electrons_per_atom": 2.8, "centre_eV": -2.49, "lower_mark_eV": -6.6, "upper_mark_eV": -0.5}, "Al 3p": {"electrons_per_atom": 2.3, "centre_eV": -2.43, "lower_mark_eV": -6.1, "upper_mark_eV": -0.9}, "C 2p": {"electrons_per_atom": 3.4, "centre_eV": -3.68, "lower_mark_eV": -5.1, "upper_mark_eV": -2.8}, "Bi 6s": {"electrons_per_atom": 1.7, "centre_eV": -12.12, "lower_mark_eV": -14.7, "upper_mark_eV": -6.5}, "Bi 6p": {"electrons_per_atom": 3.5, "centre_eV": null, "lower_mark_eV": null, "upper_mark_eV": -1.5}}, "states_at_the_fermi_level_per_eV_per_atom": 0.39, "mean_states_per_eV_per_atom_in_ranges_from_the_fermi_level": {"−1.5 to 0 eV": 0.52, "−0.3 to 0 eV": 0.36, "0 to 0.3 eV": 0.58, "0 to 1.5 eV": 0.74}, "shares_at_the_fermi_level_percent": {"Ti 3d": 78, "Bi 6p": 9, "Al 3p": 5, "C 2p": 2, "Bi 6s": 1, "the rest": 4}, "states_at_the_fermi_level_per_eV_per_atom_of_its_element": {"Ti 3d": 0.61, "Al 3p": 0.15, "C 2p": 0.039, "Bi 6s": 0.024, "Bi 6p": 0.29}}, "ground_state": {"method": "r²SCAN", "program": "our DFT code", "energy_above_hull_meV_per_atom": 69, "magnetic_order": "none"}, "notes_on_the_results": {"notes": ["Part of Bi 6p lies far down, among the s bands, which pull its lower mark down to −8.7 eV, and can pull its centre too, which comes out at −4.34 eV, so neither is given as a value.", "Within 1.5 eV of the Fermi level the density of states, per eV and atom and averaged over about 0.1 eV, is highest (1.05) at +0.50 eV. Within 1.5 eV of the Fermi level it is lowest (0.33) at −0.10 eV."]}, "run_times": {"this_property": ["Our DFT code, r²SCAN single point with density of states (8 atoms, 507 k-points, 2,880-point k-mesh for the density of states): 66 s on 4 vCPUs (AMD EPYC)."]}}